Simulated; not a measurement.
{"formula": "SrMgIrGe2", "space_group": "I-4m2", "property": "Mössbauer parameters", "of": {"nucleus": "193Ir"}, "method": {"name": "r²SCAN", "program": "dft", "known_error": "These runs use's own PAW data, which differ from the ground state's."}, "notes": ["Spin–orbit coupling is left out, which can move the gradients at and beside Ir. In our tests it moved some heavy elements' by next to nothing, and Bi's in Bi₂Se₃ by over half."], "values": {"sites": {"Ir": {"isomer_shift_mm_per_s": -0.3, "quadrupole_splitting_mm_per_s": -0.33, "Vzz_1e21_V_per_m2": -2.14, "asymmetry": 0, "Vzz_axis": "along c"}}}, "structure": {"cell": {"a": 4.23, "c": 11.281}, "sites": [["Sr", "2a", 0, 0, 0], ["Mg", "2c", 0, 0.5, 0.25], ["Ir", "2d", 0, 0.5, 0.75], ["Ge", "4e", 0, 0, 0.3804]], "relaxed_in": "r²SCAN", "starting_structure": "a calculated one from the Open Quantum Materials Database"}, "ground_state": {"method": "r²SCAN", "program": "dft", "energy_above_hull_meV_per_atom": 103, "magnetic_order": "none"}, "notes_on_the_results": {"notes": ["The parameters are for atoms at rest. Velocities are for the γ ray of 73 keV. The splitting has the sign of eQVzz, for the ground level's tabulated quadrupole moment Q of +751 mb (Stone, IAEA, INDC(NDS)-0833, 2021).", "At Ir, a coarser mesh of k-points changes the quadrupole splitting by 0.03 mm/s.", "By Löwdin's projections in the DFT code, Ir's d orbitals hold 8.20 electrons, and dxy + dx²−y² − (dxz + dyz)/2 − dz² is +0.09, with z along the axis of Vzz. These counts move charge from anions to cations, so they compare only between sites with like neighbours, and to about 0.03 electron. A positive imbalance makes Vzz more positive, but uneven p orbitals, which aren't counted, often outweigh it.", "The isomer shift is against Ir metal, from the density at the nucleus by a straight line that is fitted to the measured shifts of 7 sites. So few sites make the known error itself unsure, and five of them are complex ions, which we calculated in salts of our own choice."]}, "run_times": {"this_property": ["r²SCAN single point with electric field gradients (5 atoms, 4,000 k-points): 53 s on 4 vCPUs (Intel Xeon).", "r²SCAN single point with electric field gradients on a coarser k-mesh as a check (5 atoms, 1,944 k-points): 34 s on 4 vCPUs (Intel Xeon).", "r²SCAN single point (5 atoms, 864 k-points): 21 s on 4 vCPUs (Intel Xeon).", "Together these used 7.2 vCPU-minutes."]}}